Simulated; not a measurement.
{"formula": "Al(OH)3", "space_group": "P2_1/c", "property": "orbital make-up of the electronic states", "method": {"name": "r²SCAN+rVV10, with Löwdin's projections of the states", "program": "our DFT code", "known_error": "In our tests on 61 crystals, our DFT code and VASP agreed within 0.05 eV on a centre and 1 point on a share nine times in ten, but another choice of orbitals often changes a share by 10 to 60% of itself, and typically moves a centre by 0.1 eV, or by 0.3 for an early metal's d and 0.7 for a metal's p."}, "notes": ["Our DFT code projects the states on free atoms' orbitals, made orthogonal by Löwdin's method, and our own script averages over energy, so counts and shares are approximate.", "A shell's centre is the mean energy of the middle 80% of its filled states, over all its element's atoms, and its marks are the means around their 10% and 90% points. Its count includes its share of the bonds, so a formally empty shell has one too.", "What a shell has below the lowest energy that is counted, as in the 2s bands of N, O and F, is left out, so its count can be short.", "Energies are from the valence-band top, and states are counted down to −12 eV. A shell may have gaps between its marks, so its centre is a mean and needn't be a level. Weight in a distant band can pull a mark far out, and the centre too.", "The shares of the highest filled and the lowest empty state are means over any states that are degenerate with them. Those within 0.3 eV can differ, since a flatter band nearby can outweigh that state.", "The remaining notes are on the crystal's structure and ground state.", "A real form can lie above another if it is made at high pressure or temperature. DFT can also misrank two forms, as r²SCAN puts rutile above anatase, and hcp Co above bcc.", "The gap in r²SCAN+rVV10 is typically 20 to 30% too narrow, by our tests."], "caution": "Some of these results are doubtful; see the notes after them.", "structure": {"cell": {"a": 8.594, "b": 5.033, "c": 12.424, "beta": 129.73}, "sites": [["Al", "4e", 0.163, 0.0254, 0.4978], ["Al", "4e", 0.33, 0.5327, 0.4979], ["O", "4e", 0.0929, 0.7177, 0.393], ["O", "4e", 0.1061, 0.6361, 0.1061], ["O", "4e", 0.21, 0.2188, 0.3873], ["O", "4e", 0.2734, 0.152, 0.1047], ["O", "4e", 0.4117, 0.6329, 0.3916], ["O", "4e", 0.4275, 0.6439, 0.1038], ["H", "4e", -0.0036, 0.7209, 0.2908], ["H", "4e", 0.1759, 0.0531, 0.1043], ["H", "4e", 0.2038, 0.611, 0.2072], ["H", "4e", 0.2993, 0.1403, 0.3742], ["H", "4e", 0.4365, 0.6817, 0.8853], ["H", "4e", 0.4857, 0.1593, 0.2941]], "relaxed_in": "r²SCAN+rVV10", "starting_structure": "a measured one from the Crystallography Open Database"}, "values": {"filled_shells": {"Al 3p": {"electrons_per_atom": 0.7, "centre_eV": -3.89, "lower_mark_eV": -6.6, "upper_mark_eV": -1.6}, "O 2p": {"electrons_per_atom": 5.1, "centre_eV": -2.76, "lower_mark_eV": -6.4, "upper_mark_eV": -0.5}, "H 1s": {"electrons_per_atom": 0.3, "centre_eV": -5.66, "lower_mark_eV": -7.0, "upper_mark_eV": -3.2}}, "shares_within_0.3_eV_of_the_valence_band_top_percent": {"O 2p": 98, "Al 3p": 1, "the rest": 2}, "shares_within_0.3_eV_of_the_conduction_band_bottom_percent": {"H 1s": 43, "O 2p": 5, "Al 3p": 3, "the rest": 49}, "shares_of_the_highest_filled_state_percent": {"O 2p": 97, "Al 3p": 1, "the rest": 2}, "shares_of_the_lowest_empty_state_percent": {"H 1s": 45, "O 2p": 3, "the rest": 52}}, "ground_state": {"method": "r²SCAN+rVV10", "program": "our DFT code", "energy_above_hull_meV_per_atom": 12, "magnetic_order": "none"}, "notes_on_the_results": {"notes": ["The rest of the states lies in shells that aren't named, such as most elements' outer s, or in no orbital, as between the atoms. At the conduction-band bottom it is so large that the named shells are a poor description.", "The remaining notes are on the crystal's structure and ground state.", "The crystal lies 12 meV per atom above another structure of this formula, one from the Materials Project in space group P2_12_12_1."]}, "run_times": {"this_property": ["Our DFT code, r²SCAN+rVV10 single point with density of states (56 atoms, 45 k-points, 462-point k-mesh for the density of states): 64 s on 16 vCPUs (AMD EPYC)."]}}